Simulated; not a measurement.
{"material": "amorphous Al₁O₁.₂₉N₀.₁₄ on monolayer MoS₂", "family": "amorphous insulators on monolayer channels", "design": {"channel": "MoS2", "host": "Al", "guest": null, "share": 0.1, "nitrogen": 0.1}, "what": "one periodic stack of amorphous Al₁O₁.₂₉N₀.₁₄ and monolayer MoS₂, with two interfaces", "formula": "Al57Mo12H8N9O76S24", "method": "A stack is periodic, with one perfect trigonal prismatic sheet of 12 formula units between the two faces of a film of the insulator. The film was melted and quenched alone by the learned potential PET-MAD, with every mass set to 25 u, and four hydrogens on each face, which extra anions balance (two H₂O in an oxide). Restraints kept it within 21 Å, the anions apart, and each hydrogen on an anion near its face. That potential, with D3's dispersion, laid the sheet on the film and set the stack's height. Then r²SCAN+rVV10 relaxed its atoms for up to about eight steps at Γ, and r²SCAN at one other k-point lined up the sheet and the film's middle by the potentials at their atoms. The insulator's edges are medians over 6 cells of the glass alone, which PET-MAD quenched and r²SCAN relaxed. They are from PBE0 with 1/ε∞ of exact exchange, in one snapshot of PET-MAD's zero-point and 300 K vibrations. The sheet is cut from the 2H crystal, as r²SCAN+rVV10 relaxes that. Its edges are the free sheet's in HSE06, each moved as spin–orbit coupling moves r²SCAN's. The code is our DFT code, but for the crystal, the spin–orbit shifts and the glass's ε∞, which are VASP's.", "check_against_measurements": {"summary": "This method failed its check, against 20 barriers for holes by photoemission on MoS₂ and WS₂ of one or more layers. A change of insulator was 1.31 eV off (root mean square), where 0.5 was allowed and predicting no change gives 1.28. The values were 1.0 eV off, and the worst, one each of TiO₂ and ZnO, 2.5 eV. Three changes of channel on silica were 0.95 eV off, against 0.57. Six conduction edges by internal photoemission were from 0.4 eV too low to 1.4 eV too high. These figures are from before hydrogen was tethered to the anions in the melt. The channel's gap, which the barrier for electrons subtracts, is unchecked, as are the density, the permittivity and the bonds.", "properties": {}}, "caveats": ["The barriers rest on the dipoles of the film's faces, which the potential and the assumed amount of hydrogen set, and the standard errors leave that out. The potential feels no long-range field, and nothing keeps a film unpolarised. So a stack's barriers are for the film's middle, between faces whose own can differ by 2 eV. An insulator that is grown on a sheet may meet it quite differently, and its screening of the sheet's gap isn't included.", "A stack has a gap if r²SCAN gives it over 0.3 eV at its one k-point. The others are averaged in, and the mean is unsound if they are the majority.", "By our own rule, a cell is partly crystallised if its cations' strongest Bragg peak is over half a perfect crystal's. Glassy ones have 0.15 to 0.4 of it, and some lie between.", "The hybrid's gaps of these glasses can miss those of real films by about 2 eV either way. Silica's is 9.9 eV against a measured 8.9 (Afanas'ev and Stesmans, 2000).", "The quick quench leaves defects in some films, such as molecules of water, or silicon with under four anions."], "against_photoemission": "This very pair wasn't compared. In the check's Al₂O₃ on monolayer MoS₂, the insulator's conduction edge over the channel's valence edge is 0.31 eV above one group's measured value, and the barrier for holes is 0.61 eV below one group's measured value. In the check's Al₂O₃ on multilayer MoS₂, the barrier for holes is within 0.1 eV of the median of 2 series of measurements (whose values span 0.0 eV). Nitrogen moves the valence edge, and this design may miss by another amount.", "this_stack": {"electron_barrier_ev": 2.452, "hole_barrier_ev": 1.941, "r2scan_gap_at_one_k_point_ev": 0.889}, "mean_of_all_stacks": {"electron_barrier_ev": 2.194, "hole_barrier_ev": 2.197, "percent_with_a_gap": 100.0}, "partly_crystallised": false, "strongest_bragg_peak_of_the_cations": 0.204, "closest_pair_across_without_hydrogen": {"atoms": "S–O", "angstrom": 3.16}, "hydrogens_on_no_anion": 0, "oxygens_with_two_or_more_hydrogens": 0, "quench_ps": 14.4, "structure_from_learned_potential": {"lattice_angstrom": [[11.0, 0.0, 0.0], [-5.5, 9.526, 0.0], [0.0, 0.0, 27.052]], "sites_fractional": [["Mo", 0.1571, 0.6588, 0.0574], ["S", 0.824, 0.3251, 0.9993], ["S", 0.8227, 0.3257, 0.1143], ["Mo", 0.324, 0.993, 0.0571], ["S", 0.9918, 0.6607, 0.9999], ["S", 0.9898, 0.6577, 0.115], ["Mo", 0.1581, 0.1594, 0.0573], ["S", 0.826, 0.8279, 0.001], ["S", 0.8226, 0.8254, 0.1153], ["Mo", 0.3238, 0.4918, 0.0571], ["S", 0.9905, 0.1588, 0.0001], ["S", 0.9915, 0.1598, 0.1148], ["Mo", 0.4896, 0.825, 0.0571], ["S", 0.1573, 0.4927, 0.9999], ["S", 0.1579, 0.4927, 0.1148], ["Mo", 0.4879, 0.3231, 0.056], ["S", 0.1567, 0.9922, 0.0001], ["S", 0.1584, 0.9938, 0.1151], ["Mo", 0.6566, 0.6603, 0.0567], ["S", 0.3224, 0.3253, 0.9992], ["S", 0.3247, 0.326, 0.1144], ["Mo", 0.8237, 0.9928, 0.0578], ["S", 0.49, 0.6589, 0.9994], ["S", 0.4902, 0.6585, 0.1145], ["Mo", 0.656, 0.159, 0.0568], ["S", 0.323, 0.8252, 0.9999], ["S", 0.3232, 0.8264, 0.1143], ["Mo", 0.8248, 0.492, 0.0565], ["S", 0.4896, 0.1576, 0.999], ["S", 0.4903, 0.1598, 0.1141], ["Mo", 0.9913, 0.8262, 0.0582], ["S", 0.6572, 0.4931, 0.9991], ["S", 0.655, 0.4908, 0.1117], ["Mo", 0.9906, 0.326, 0.0573], ["S", 0.6573, 0.9919, 0.9998], ["S", 0.6558, 0.9931, 0.1145], ["Al", 0.2892, 0.6948, 0.6139], ["Al", 0.0552, 0.7078, 0.5968], ["O", 0.3403, 0.9549, 0.704], ["Al", 0.3142, 0.9213, 0.4283], ["O", 0.4356, 0.6036, 0.3627], ["Al", 0.8864, 0.1271, 0.6219], ["Al", 0.2877, 0.7463, 0.5033], ["O", 0.5378, 0.9404, 0.7693], ["O", 0.4777, 0.2228, 0.528], ["O", 0.7653, 0.7758, 0.3712], ["Al", 0.5918, 0.6918, 0.3964], ["Al", 0.3479, 0.5481, 0.5326], ["Al", 0.5712, 0.9737, 0.6204], ["Al", 0.6052, 0.2532, 0.5819], ["O", 0.4688, 0.787, 0.6342], ["Al", 0.1198, 0.0291, 0.6011], ["O", 0.4682, 0.4711, 0.2728], ["O", 0.5939, 0.8267, 0.4349], ["O", 0.8057, 0.9943, 0.8245], ["O", 0.6213, 0.053, 0.6774], ["Al", 0.3464, 0.9713, 0.5525], ["Al", 0.207, 0.0682, 0.4787], ["N", 0.7014, 0.7244, 0.6145], ["Al", 0.3977, 0.3281, 0.6499], ["O", 0.0272, 0.9731, 0.4726], ["Al", 0.1723, 0.8279, 0.6926], ["O", 0.462, 0.5113, 0.6396], ["N", 0.1985, 0.4493, 0.3161], ["Al", 0.362, 0.187, 0.3644], ["Al", 0.7395, 0.8057, 0.8386], ["O", 0.4635, 0.8152, 0.221], ["Al", 0.7742, 0.8846, 0.5769], ["O", 0.8082, 0.9992, 0.2241], ["O", 0.7112, 0.5133, 0.537], ["Al", 0.0119, 0.6504, 0.422], ["Al", 0.6178, 0.9913, 0.4173], ["O", 0.5688, 0.7775, 0.8242], ["O", 0.9581, 0.4822, 0.461], ["O", 0.7971, 0.6266, 0.2975], ["O", 0.9439, 0.0047, 0.6074], ["N", 0.9288, 0.2396, 0.3122], ["O", 0.6085, 0.0097, 0.2933], ["Al", 0.7578, 0.2384, 0.6901], ["O", 0.5126, 0.3593, 0.3628], ["Al", 0.8936, 0.377, 0.5885], ["Al", 0.8724, 0.9634, 0.3618], ["Al", 0.5831, 0.4659, 0.4889], ["O", 0.9896, 0.526, 0.2577], ["O", 0.0134, 0.0966, 0.3921], ["O", 0.9785, 0.81, 0.5668], ["O", 0.4625, 0.7332, 0.5245], ["O", 0.0368, 0.9964, 0.7789], ["O", 0.7229, 0.5177, 0.2196], ["Al", 0.55, 0.6879, 0.6563], ["O", 0.1498, 0.5953, 0.3921], ["Al", 0.9024, 0.6179, 0.2465], ["O", 0.4474, 0.9249, 0.3896], ["O", 0.213, 0.2282, 0.492], ["O", 0.3017, 0.6501, 0.7579], ["O", 0.9331, 0.9852, 0.2982], ["N", 0.0403, 0.7271, 0.7385], ["O", 0.5527, 0.4767, 0.7772], ["O", 0.9974, 0.297, 0.5958], ["Al", 0.9358, 0.1308, 0.2628], ["Al", 0.4774, 0.7524, 0.7662], ["Al", 0.865, 0.5153, 0.5084], ["O", 0.1727, 0.3888, 0.6816], ["O", 0.1, 0.3284, 0.4218], ["O", 0.3992, 0.948, 0.492], ["O", 0.1591, 0.689, 0.6517], ["Al", 0.6016, 0.7471, 0.4892], ["O", 0.046, 0.2877, 0.2283], ["Al", 0.5155, 0.1702, 0.4695], ["O", 0.7487, 0.298, 0.6289], ["Al", 0.0391, 0.1609, 0.4561], ["O", 0.8231, 0.5292, 0.3866], ["O", 0.7322, 0.5134, 0.7188], ["O", 0.7458, 0.0179, 0.3731], ["Al", 0.7482, 0.149, 0.3333], ["O", 0.6728, 0.7578, 0.257], ["Al", 0.0953, 0.2735, 0.3584], ["Al", 0.8588, 0.8629, 0.2474], ["O", 0.2587, 0.5303, 0.5891], ["N", 0.7261, 0.0251, 0.5804], ["Al", 0.3652, 0.4345, 0.3235], ["O", 0.5956, 0.0612, 0.8669], ["O", 0.4203, 0.2778, 0.7062], ["N", 0.2399, 0.2347, 0.6063], ["O", 0.838, 0.7932, 0.7056], ["O", 0.3368, 0.7722, 0.3087], ["O", 0.2283, 0.0376, 0.5454], ["O", 0.7673, 0.8249, 0.516], ["O", 0.763, 0.2928, 0.5392], ["Al", 0.8616, 0.6842, 0.3567], ["O", 0.9052, 0.1436, 0.4927], ["Al", 0.6386, 0.5796, 0.2628], ["Al", 0.2748, 0.6158, 0.3479], ["O", 0.2522, 0.2589, 0.3471], ["O", 0.5453, 0.3548, 0.6118], ["Al", 0.334, 0.2692, 0.5445], ["Al", 0.9592, 0.8267, 0.7576], ["Al", 0.577, 0.3564, 0.7363], ["Al", 0.6302, 0.9679, 0.8253], ["Al", 0.5971, 0.5295, 0.5881], ["Al", 0.6916, 0.6444, 0.7422], ["N", 0.2436, 0.7834, 0.5653], ["N", 0.4526, 0.463, 0.5347], ["Al", 0.7616, 0.1351, 0.5183], ["Al", 0.9257, 0.8165, 0.505], ["O", 0.1814, 0.7696, 0.4562], ["O", 0.2356, 0.5623, 0.4889], ["O", 0.5654, 0.6993, 0.7222], ["O", 0.9148, 0.4076, 0.7088], ["Al", 0.026, 0.3298, 0.7173], ["Al", 0.6661, 0.3703, 0.3866], ["O", 0.6267, 0.225, 0.7369], ["Al", 0.9149, 0.5704, 0.704], ["O", 0.0962, 0.9018, 0.647], ["Al", 0.1757, 0.3644, 0.6199], ["O", 0.8857, 0.1758, 0.6833], ["O", 0.031, 0.7798, 0.3777], ["Al", 0.8837, 0.7781, 0.6441], ["O", 0.6192, 0.3524, 0.4519], ["Al", 0.6289, 0.8965, 0.2469], ["O", 0.593, 0.6054, 0.452], ["O", 0.4928, 0.0625, 0.5915], ["O", 0.952, 0.7882, 0.2253], ["O", 0.6435, 0.1064, 0.4671], ["Al", 0.5055, 0.0395, 0.725], ["O", 0.9073, 0.6719, 0.4739], ["Al", 0.1074, 0.4785, 0.4428], ["Al", 0.9632, 0.0945, 0.7913], ["O", 0.0112, 0.2588, 0.7751], ["O", 0.7973, 0.7313, 0.7949], ["O", 0.6686, 0.2164, 0.3698], ["Al", 0.439, 0.96, 0.324], ["Al", 0.0455, 0.4118, 0.2778], ["O", 0.3642, 0.0622, 0.3253], ["O", 0.9741, 0.5424, 0.5621], ["O", 0.7638, 0.7771, 0.8985], ["O", 0.9055, 0.6288, 0.6416], ["N", 0.3418, 0.0996, 0.4311], ["H", 0.4328, 0.8398, 0.1912], ["H", 0.0854, 0.3034, 0.1956], ["H", 0.35, 0.7591, 0.2733], ["H", 0.6952, 0.4899, 0.1857], ["H", 0.8069, 0.7224, 0.9061], ["H", 0.6492, 0.0994, 0.8964], ["H", 0.2315, 0.6752, 0.7655], ["H", 0.4554, 0.4506, 0.7797]]}, "structure_after_r2scan": {"lattice_angstrom": [[11.0, 0.0, 0.0], [-5.5, 9.526, 0.0], [0.0, 0.0, 27.052]], "sites_fractional": [["Mo", 0.1407, 0.5258, 0.0561], ["S", 0.8072, 0.1917, 0.9985], ["S", 0.8076, 0.1922, 0.1139], ["Mo", 0.3072, 0.8583, 0.0562], ["S", 0.9742, 0.5255, 0.9984], ["S", 0.9741, 0.5257, 0.1142], ["Mo", 0.1409, 0.0254, 0.0562], ["S", 0.8081, 0.6921, 0.9985], ["S", 0.8076, 0.6931, 0.1133], ["Mo", 0.3085, 0.3589, 0.0561], ["S", 0.9745, 0.0256, 0.9982], ["S", 0.9743, 0.0252, 0.1139], ["Mo", 0.4742, 0.6922, 0.0562], ["S", 0.1411, 0.3587, 0.9985], ["S", 0.1414, 0.3588, 0.1133], ["Mo", 0.4737, 0.1917, 0.0563], ["S", 0.1409, 0.8587, 0.9984], ["S", 0.1409, 0.8588, 0.1141], ["Mo", 0.6409, 0.5258, 0.0559], ["S", 0.3078, 0.192, 0.9984], ["S", 0.3073, 0.1919, 0.114], ["Mo", 0.8077, 0.8593, 0.0558], ["S", 0.4744, 0.5258, 0.9983], ["S", 0.4749, 0.526, 0.114], ["Mo", 0.6407, 0.0251, 0.0564], ["S", 0.3074, 0.692, 0.9984], ["S", 0.3071, 0.6916, 0.1138], ["Mo", 0.8079, 0.3589, 0.0562], ["S", 0.474, 0.0252, 0.9986], ["S", 0.4738, 0.025, 0.1139], ["Mo", 0.9745, 0.6922, 0.0563], ["S", 0.6407, 0.3583, 0.9985], ["S", 0.6409, 0.359, 0.1137], ["Mo", 0.9739, 0.1914, 0.0561], ["S", 0.6406, 0.8591, 0.9983], ["S", 0.6413, 0.8584, 0.1138], ["Al", 0.2943, 0.7287, 0.6144], ["Al", 0.0595, 0.7398, 0.5967], ["O", 0.3463, 0.9868, 0.7042], ["Al", 0.3156, 0.9532, 0.4278], ["O", 0.4374, 0.6293, 0.3628], ["Al", 0.891, 0.1604, 0.6227], ["Al", 0.2916, 0.7785, 0.5032], ["O", 0.5449, 0.9769, 0.7706], ["O", 0.4822, 0.2597, 0.5275], ["O", 0.7674, 0.8049, 0.371], ["Al", 0.5937, 0.7166, 0.3965], ["Al", 0.35, 0.5804, 0.5327], ["Al", 0.5755, 0.0084, 0.6207], ["Al", 0.6097, 0.2881, 0.5815], ["O", 0.4742, 0.8218, 0.6344], ["Al", 0.1266, 0.0676, 0.6033], ["O", 0.4674, 0.4957, 0.2721], ["O", 0.5966, 0.8523, 0.4345], ["O", 0.8148, 0.0344, 0.8239], ["O", 0.6268, 0.0878, 0.6776], ["Al", 0.3482, 0.0035, 0.5537], ["Al", 0.2132, 0.1017, 0.4799], ["N", 0.7056, 0.7575, 0.6142], ["Al", 0.4029, 0.3637, 0.651], ["O", 0.0334, 0.0056, 0.4734], ["Al", 0.1776, 0.8611, 0.6929], ["O", 0.4675, 0.5461, 0.6407], ["N", 0.2002, 0.4766, 0.3156], ["Al", 0.3625, 0.215, 0.3642], ["Al", 0.753, 0.8477, 0.8389], ["O", 0.4687, 0.8474, 0.2176], ["Al", 0.7787, 0.9177, 0.5766], ["O", 0.8093, 0.0262, 0.2236], ["O", 0.7139, 0.5421, 0.5369], ["Al", 0.0153, 0.6809, 0.4219], ["Al", 0.6192, 0.0164, 0.4182], ["O", 0.5796, 0.8151, 0.8255], ["O", 0.9603, 0.5133, 0.4603], ["O", 0.8, 0.6612, 0.2959], ["O", 0.9483, 0.0375, 0.6081], ["N", 0.9297, 0.2669, 0.3122], ["O", 0.6096, 0.038, 0.2928], ["Al", 0.7623, 0.2739, 0.6902], ["O", 0.5117, 0.39, 0.3619], ["Al", 0.8973, 0.4096, 0.5884], ["Al", 0.8722, 0.9925, 0.3618], ["Al", 0.5834, 0.4911, 0.4895], ["O", 0.9882, 0.5517, 0.2565], ["O", 0.0123, 0.1252, 0.3924], ["O", 0.9797, 0.8386, 0.5672], ["O", 0.4651, 0.7656, 0.523], ["O", 0.0433, 0.0346, 0.7771], ["O", 0.7208, 0.5433, 0.2184], ["Al", 0.5557, 0.7229, 0.6568], ["O", 0.1525, 0.6244, 0.3918], ["Al", 0.9016, 0.6444, 0.2452], ["O", 0.4503, 0.9549, 0.3903], ["O", 0.2183, 0.2614, 0.4924], ["O", 0.3104, 0.6848, 0.7618], ["O", 0.9314, 0.0109, 0.298], ["N", 0.0455, 0.7625, 0.7389], ["O", 0.56, 0.513, 0.7781], ["O", 0.0013, 0.3299, 0.5963], ["Al", 0.936, 0.1577, 0.2627], ["Al", 0.4863, 0.7891, 0.7677], ["Al", 0.8687, 0.5476, 0.5083], ["O", 0.1767, 0.4277, 0.6821], ["O", 0.1047, 0.359, 0.4215], ["O", 0.3995, 0.9854, 0.4922], ["O", 0.1645, 0.723, 0.652], ["Al", 0.6048, 0.7738, 0.4892], ["O", 0.0473, 0.3132, 0.2283], ["Al", 0.5168, 0.1972, 0.47], ["O", 0.7526, 0.3323, 0.6289], ["Al", 0.0436, 0.1917, 0.4562], ["O", 0.8223, 0.5588, 0.3855], ["O", 0.736, 0.5484, 0.7187], ["O", 0.7455, 0.0469, 0.3729], ["Al", 0.749, 0.1786, 0.3333], ["O", 0.6703, 0.7838, 0.2556], ["Al", 0.0967, 0.3018, 0.3582], ["Al", 0.8579, 0.8881, 0.2474], ["O", 0.2635, 0.5649, 0.5894], ["N", 0.731, 0.0585, 0.5806], ["Al", 0.3672, 0.4597, 0.324], ["O", 0.6046, 0.0913, 0.8709], ["O", 0.4236, 0.3124, 0.7073], ["N", 0.2442, 0.2707, 0.6078], ["O", 0.8435, 0.8272, 0.705], ["O", 0.3416, 0.8006, 0.3091], ["O", 0.2332, 0.0739, 0.5476], ["O", 0.7715, 0.8573, 0.5157], ["O", 0.7666, 0.324, 0.539], ["Al", 0.8642, 0.7144, 0.3561], ["O", 0.9111, 0.1769, 0.4932], ["Al", 0.6372, 0.6064, 0.2621], ["Al", 0.2771, 0.6421, 0.348], ["O", 0.2509, 0.2838, 0.3465], ["O", 0.5478, 0.3874, 0.612], ["Al", 0.338, 0.3031, 0.5457], ["Al", 0.9655, 0.8638, 0.7566], ["Al", 0.5814, 0.3921, 0.7368], ["Al", 0.6385, 0.0045, 0.8262], ["Al", 0.6009, 0.5631, 0.5886], ["Al", 0.6978, 0.6803, 0.7426], ["N", 0.2478, 0.8156, 0.5653], ["N", 0.4568, 0.4975, 0.5353], ["Al", 0.7664, 0.1668, 0.5183], ["Al", 0.9301, 0.8483, 0.5054], ["O", 0.186, 0.8003, 0.4557], ["O", 0.2359, 0.5925, 0.4894], ["O", 0.5721, 0.7359, 0.7229], ["O", 0.9182, 0.4426, 0.7094], ["Al", 0.0303, 0.3666, 0.7179], ["Al", 0.6651, 0.4001, 0.3862], ["O", 0.6311, 0.2601, 0.7372], ["Al", 0.9194, 0.6058, 0.7046], ["O", 0.1028, 0.9364, 0.6472], ["Al", 0.1797, 0.4003, 0.6208], ["O", 0.8908, 0.2108, 0.684], ["O", 0.0336, 0.8082, 0.3768], ["Al", 0.8888, 0.8114, 0.6431], ["O", 0.6199, 0.3796, 0.4512], ["Al", 0.6304, 0.9251, 0.2465], ["O", 0.5976, 0.6325, 0.4522], ["O", 0.4972, 0.097, 0.5914], ["O", 0.9484, 0.8132, 0.2223], ["O", 0.6464, 0.1338, 0.4672], ["Al", 0.5113, 0.0738, 0.7256], ["O", 0.912, 0.7044, 0.4736], ["Al", 0.1094, 0.508, 0.4428], ["Al", 0.9712, 0.1333, 0.7904], ["O", 0.02, 0.299, 0.776], ["O", 0.8052, 0.7692, 0.7948], ["O", 0.6697, 0.2491, 0.3679], ["Al", 0.4416, 0.9885, 0.3247], ["Al", 0.0464, 0.4385, 0.2777], ["O", 0.3662, 0.0901, 0.3254], ["O", 0.9781, 0.5745, 0.5618], ["O", 0.7913, 0.8341, 0.8991], ["O", 0.911, 0.6624, 0.6419], ["N", 0.3442, 0.132, 0.4307], ["H", 0.4372, 0.8992, 0.198], ["H", 0.0892, 0.3307, 0.1958], ["H", 0.3536, 0.7858, 0.274], ["H", 0.679, 0.4727, 0.1932], ["H", 0.8256, 0.7719, 0.9071], ["H", 0.6704, 0.1428, 0.8966], ["H", 0.2404, 0.7107, 0.7687], ["H", 0.4638, 0.4893, 0.7827]]}, "definitions": "The barrier for holes is the channel's valence edge less the insulator's, and that for electrons is the insulator's conduction edge less the channel's. By our own rule, the glass's valence edge passes over one filled level for every 20 anions, which in oxides usually puts it 0.2 to 0.7 eV under the highest, and with nitrogen can put it further. Its conduction edge passes over up to as many empty levels that are spread over fewer than ten atoms.", "run_times": ["r²SCAN and HSE06 on the channel in our DFT code, 2 runs (3 to 12 atoms): 8 to 30 s each on 16 vCPUs (AMD EPYC, Intel Xeon).", "melt, quench and vibrations of the glass with PET-MAD, 6 runs (124 atoms): 1,336 to 3,092 s each on 4 vCPUs (AMD EPYC, Intel Xeon).", "r²SCAN relaxation of the glass in our DFT code, 6 runs (124 atoms): 96 to 401 s each on 16 vCPUs (AMD EPYC, Intel Xeon).", "levels of the glass in our DFT code, once with HSE06 and twice with dielectric-dependent PBE0, 6 runs (124 atoms): 102 to 258 s each on 16 vCPUs (AMD EPYC, Intel Xeon).", "melt and quench of the film with PET-MAD, 16 runs (150 atoms): 2,369 to 3,642 s each on 4 vCPUs (AMD EPYC).", "relaxation of the sheet on the film with PET-MAD and D3, 16 runs (186 atoms): 298 to 950 s each on 4 vCPUs (AMD EPYC, Intel Xeon).", "r²SCAN+rVV10 relaxation of the stack in our DFT code, 16 runs (186 atoms): 62 to 289 s each on 16 vCPUs (AMD EPYC, Intel Xeon)."]}